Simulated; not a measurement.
{"formula": "PbNiF6", "space_group": "R-3", "property": "surface energy and band edges", "of": {"face": "(0 0 0 1)", "termination": "half a plane of Ni, with 3 F at 1.16 Å beneath it as cut"}, "method": {"name": "r²SCAN+U (U = 2.4 eV on Ni) on a slab, with HSE06 for the band edges that are marked so", "program": "dft", "known_error": "Magnets with a gap are untested, and on ten faces of other crystals ionisation energies were on average 0.8 eV too low in r²SCAN and 0.4 eV off in HSE06, and up to 1.7 and 1.1 too low. No slab in those tests had a U."}, "notes": ["The slab was started in the crystal's magnetic order, and no other was tried at the face.", "The moments are sizes, for each element's outermost atoms, however deep those lie. Each is within a sphere whose radius is about 0.4 of its atom's shortest bond, so a change in that bond at the face changes the value by that alone.", "The cut leaves half of one plane on each side, and a face that ends in a whole plane can have very different values.", "The cut breaks 13.2 Ni–F (1.99 Å) bonds per nm², for the two new faces together.", "With a U, the d or f electrons at a face may have several states, and no other was sought.", "The slab is bare and stoichiometric. A learned potential (PET-OMat) chose its cut and starting positions, from which r²SCAN+U relaxed it, with its middle held. A reconstruction may have been missed.", "The remaining notes are on the crystal's structure and ground state.", "In our tests on five chlorides and bromides, the gap in r²SCAN with a U was up to 1.5 eV too narrow. We have tested no fluoride, whose gap may be several eV too narrow.", "r²SCAN+U can choose the wrong magnetic order, or give one to a crystal that really has none."], "caution": "Some of these results are doubtful; see the notes after them.", "structure": {"cell": {"a": 5.115, "c": 14.218}, "sites": [["Pb", "3a", 0, 0, 0], ["Ni", "3b", 0, 0, 0.5], ["F", "18f", 0.0096, 0.3573, 0.2485]], "relaxed_in": "r²SCAN+U (U = 2.4 eV on Ni)", "starting_structure": "a measured one from the Crystallography Open Database", "slab": {"atoms": 80, "thickness_A": 23.7, "surface_cell": {"a": 5.12, "b": 8.86, "gamma": 90.0}}}, "values": {"surface_energy_J_per_m2": 0.52, "ionisation_energy_eV": 9.56, "electron_affinity_eV": 7.27, "ionisation_energy_hse06_eV": 10.12, "electron_affinity_hse06_eV": 6.99, "gap_at_face_eV": 2.29, "tensile_surface_stress_averaged_over_directions_N_per_m": 0.6, "outer_atoms_move_out_from_slab_middle_A": {"Ni": -2.46}, "moment_within_spheres_of_topmost_atoms_μB": {"Ni": 1.74}, "their_moment_within_spheres_in_the_crystal_μB": {"Ni": 1.75}}, "ground_state": {"method": "r²SCAN+U", "program": "dft", "energy_above_hull_meV_per_atom": 0, "magnetic_order": "antiferromagnetic"}, "notes_on_the_results": {"notes": ["Relaxing forms new Ni–F bonds of 2.02 Å in place of severed ones.", "It moves Ni atoms by up to 2.5 Å, so the values are of a face that has rearranged, and may no longer end as it was cut.", "The values leave out spin–orbit coupling, which takes the crystal's gap from 2.29 to 2.29 eV, and can move both band edges."]}, "run_times": {"this_property": ["The learned potential PET-OMat, first guess at the structure, which DFT may not use (16 atoms): 15 s on 4 vCPUs (Intel Xeon).", "The learned potential PET-OMat, screening and relaxations of candidate slabs, 3 runs (at most 96 atoms): from 2.2 min (1 face) to 10 min (14 faces) on 16 vCPUs (AMD EPYC), summing to 15 min.", "r²SCAN+U relaxation in a fixed cell (32 atoms, 12 k-points, spin-polarised, cell with vacuum, 5 steps): 2.2 min on 4 vCPUs (Intel Xeon 6975P-C).", "r²SCAN+U relaxation in a fixed cell, 4 runs (spin-polarised, cell with vacuum): from 2.1 min (48 atoms, 12 k-points, 7 steps) to 3.6 min (96 atoms, 4 k-points, 7 steps) on 16 vCPUs, summing to 11 min.", "r²SCAN+U relaxation in a fixed cell (48 atoms, 8 k-points, spin-polarised, cell with vacuum, 6 steps): 6 s on one H100 GPU.", "r²SCAN+U single point, 4 runs (spin-polarised): from 22 s (16 atoms, 72 k-points) to 2.6 min (48 atoms, 12 k-points, cell with vacuum) on 4 vCPUs (Intel Xeon), summing to 4.7 min.", "r²SCAN+U single point, 8 runs (spin-polarised): from 16 s (32 atoms, 24 k-points) to 6.1 min (160 atoms, 4 k-points, cell with vacuum) on 16 vCPUs (Intel Xeon), summing to 16 min.", "r²SCAN+U single point with band energies, 3 runs (spin-polarised, cell with vacuum): from 3.1 min (48 atoms, 16 k-points, bands at 38 k-points) to 12 min (160 atoms, 4 k-points, bands at 14 k-points) on 16 vCPUs (Intel Xeon), summing to 20 min.", "r²SCAN+U single point with band energies (16 atoms, 32 k-points, bands at 1 k-point, spin-polarised): 25 s on 4 vCPUs (Intel Xeon).", "HSE06 single point (16 atoms, 32 k-points, spin-polarised): 30 s on 16 vCPUs (AMD EPYC).", "HSE06 single point, 3 runs (spin-polarised, cell with vacuum): from 2.9 min (32 atoms, 9 k-points) to 15 min (96 atoms, 4 k-points) on 16 vCPUs (Intel Xeon), summing to 21 min.", "Together these used 23 vCPU-hours and 6 s of an H100.", "These runs were for 3 cuts of its faces together."]}}